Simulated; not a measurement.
{"formula": "EuB2Se4", "space_group": "I422", "property": "Bader charges", "method": {"name": "r²SCAN, with Bader's analysis of the density", "program": "our DFT code", "known_error": "In our tests on over 100 crystals, our DFT code's and VASP's mean charges of an element differed by 0.01 e in the median, and by about 0.3 e at most, in perchlorates, where our DFT code's match a calculation with all the electrons."}, "notes": ["A Bader charge is not an oxidation state: in a salt it's usually smaller, and in an alloy it also counts how the atoms share the space.", "Our own script averages the atoms' charges, and gives any maximum of the density on a bond between two like atoms of a non-metal or metalloid to those atoms.", "The remaining notes are on the crystal's structure and ground state.", "r²SCAN can make the volume of a compound of divalent Eu 5% too small.", "r²SCAN puts europium's filled 4f states too high, so the real gap may be much wider than r²SCAN's.", "r²SCAN can choose the wrong magnetic order, or give one to a crystal that really has none."], "caution": "The crystal's structure or ground state is in some doubt; see the notes after the results.", "structure": {"cell": {"a": 7.48, "c": 5.531}, "sites": [["Eu", "2a", 0, 0, 0], ["B", "4c", 0, 0.5, 0], ["Se", "8j", 0.1462, 0.6462, 0.25]], "relaxed_in": "r²SCAN", "starting_structure": "a calculated one, made by putting other elements into a structure from the Materials Project or the Crystallography Open Database and relaxing it with the learned potential PET-OMat"}, "values": {"mean_charges_e": {"Eu": 1.49, "B": 0.83, "Se": -0.79}, "mean_basin_volumes_Å3": {"Eu": 21.8, "B": 6.8, "Se": 29.8}}, "ground_state": {"method": "r²SCAN", "program": "our DFT code", "energy_above_hull_meV_per_atom": 36, "magnetic_order": "ferromagnetic", "kind_of_order_is_decided_in_this_method": false}, "notes_on_the_results": {"notes": ["The remaining notes are on the crystal's structure and ground state.", "The magnetic order is undecided, since the lowest states are too close to rank with confidence.", "The gap depends on the order: in r²SCAN and on the same k-points, another state, with opposed spins and no net moment, has a gap of 0.21 eV."]}, "run_times": {"this_property": ["Our DFT code, r²SCAN single point with Bader charges (7 atoms, 768 k-points, spin-polarised): 2.4 min on 4 vCPUs (Intel Xeon)."]}}